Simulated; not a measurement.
{"formula": "Sr3Ga2As4", "space_group": "C2/c", "property": "effective masses", "method": {"name": "r²SCAN+rVV10 without spin–orbit coupling or phonons, as the bare bands' conductivity masses, averaged over each edge's carriers at 300 K", "program": "The DFT code and BoltzTraP2 26.3.1", "known_error": "In our tests against HSE06 with spin–orbit coupling, r²SCAN's mean masses were 8% off for the electrons of 12 semiconductors and 13% off for the holes of nine, which were mostly too light."}, "notes": ["A carrier's mass is the harmonic mean over directions.", "The distance to the next band is the least at one k-point, among the states within 0.1 eV of the edge.", "Coordinates of k are in the reciprocal axes of the conventional cell."], "caution": "The crystal's structure or ground state is in some doubt; see the notes after the results.", "structure": {"cell": {"a": 13.494, "b": 10.486, "c": 6.786, "beta": 90.34}, "sites": [["Sr", "4e", 0, 0.1003, 0.25], ["Sr", "8f", 0.1231, 0.3727, 0.9656], ["Ga", "8f", 0.2037, 0.1206, 0.583], ["As", "8f", 0.1169, 0.3249, 0.477], ["As", "8f", 0.1563, 0.0848, 0.9282]], "relaxed_in": "r²SCAN+rVV10", "starting_structure": "a calculated one from the Materials Project"}, "values": {"electron_mass_mₑ": 0.39, "electron_masses_by_direction_mₑ": {"along b": 0.25, "at 15° from c": 0.52, "at 15° from the normal to the bc plane": 0.62}, "electron_density_of_states_mass_mₑ": 0.63, "effective_density_of_conduction_states_at_300_K_per_cm3": 1.2e+19, "conduction_bottom_at": "near k = (0.42, 0, −0.01)", "distance_to_the_next_conduction_band_eV": 0.22, "hole_mass_mₑ": 0.34, "hole_masses_by_direction_mₑ": {"at 10° from the normal to the ab plane": 0.17, "at 10° from a": 0.68, "along b": 0.71}, "hole_density_of_states_mass_mₑ": 0.4, "effective_density_of_valence_states_at_300_K_per_cm3": 6.3e+18, "valence_top_at": "Γ", "distance_to_the_next_valence_band_eV": 0.38}, "ground_state": {"method": "r²SCAN+rVV10", "program": "dft", "energy_above_hull_meV_per_atom": 0, "magnetic_order": "none"}, "notes_on_the_results": {"notes": ["The remaining notes are on the crystal's structure and ground state.", "At its size, the gap in r²SCAN+rVV10 is typically 20 to 40% too narrow, by our tests, and can be under half the real one."]}, "run_times": {"this_property": ["r²SCAN+rVV10 single point with band energies, 6 runs (18 atoms, 24 k-points): from 13 s (bands at 37 k-points) to 40 s (bands at 253 k-points) on 16 vCPUs, summing to 3.1 min.", "r²SCAN+rVV10 single point with band energies (18 atoms, 24 k-points, bands at 1 k-point): 8 s on 4 vCPUs (AMD EPYC).", "BoltzTraP2, band interpolation and Boltzmann transport (18 atoms, 7 bands, 776 irreducible k-points): 19 s on 4 vCPUs (AMD EPYC).", "Together these used 52 vCPU-minutes."]}}